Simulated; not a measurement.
{"formula": "La8PdSn2", "space_group": "C2/m", "property": "Bader charges", "method": {"name": "r²SCAN, with Bader's analysis of the density", "program": "our DFT code", "known_error": "In our tests on over 100 crystals, our DFT code's and VASP's mean charges of an element differed by 0.01 e in the median, and by about 0.3 e at most, in perchlorates, where our DFT code's match a calculation with all the electrons."}, "notes": ["Sites are numbered by element in the order of the structure's list, and are given only where an element's atoms differ by 0.05 e or more.", "A Bader charge is not an oxidation state: in a salt it's usually smaller, and in an alloy it also counts how the atoms share the space.", "Our own script averages the atoms' charges, and gives any maximum of the density on a bond between two like atoms of a non-metal or metalloid to those atoms.", "Electrons between the atoms, as in an electride, count as an atom's unless the density has a maximum there.", "The values leave out spin–orbit coupling."], "values": {"mean_charges_e": {"La": 0.73, "Pd": -2.07, "Sn": -1.9}, "charges_of_unlike_sites_e": {"La1": 0.64, "La2": 0.85, "La3": 0.77, "La4": 0.68}, "mean_basin_volumes_Å3": {"La": 30.4, "Pd": 34.0, "Sn": 41.1}}, "structure": {"cell": {"a": 20.256, "b": 5.248, "c": 7.08, "beta": 107.09}, "sites": [["La", "4i", 0.0889, 0, 0.4572], ["La", "4i", 0.1505, 0, 0.9889], ["La", "4i", 0.2828, 0, 0.6921], ["La", "4i", 0.486, 0, 0.21], ["Pd", "2a", 0, 0, 0], ["Sn", "4i", 0.3231, 0, 0.2645]], "relaxed_in": "r²SCAN", "starting_structure": "a calculated one from the Alexandria database"}, "ground_state": {"method": "r²SCAN", "program": "our DFT code", "energy_above_hull_meV_per_atom": 44, "magnetic_order": "none"}, "run_times": {"this_property": ["Our DFT code, r²SCAN single point with Bader charges (11 atoms, 240 k-points): 21 s on 16 vCPUs (AMD EPYC)."]}}